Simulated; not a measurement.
{"formula": "Gd2W2O7", "space_group": "I4_1/a", "property": "electric field gradients and quadrupole couplings", "method": {"name": "r²SCAN+U (U = 3 eV on W)", "program": "dft", "known_error": "In our tests on 74 crystals, none a known magnet or with a U, 83 quadrupole couplings lay typically 10% from the measured ones, but small ones can be far off, and in four salts with nearly degenerate d orbitals Fe's Mössbauer splittings were mostly 1.6 to 3 times too large."}, "notes": ["The gradients are for atoms at rest. Vzz is the tensor's principal value of largest size. A coupling is the size of eQVzz/h, for the isotope's tabulated quadrupole moment Q (Stone, IAEA, INDC(NDS)-0833, 2021). A site's number counts its element's sites in the structure's order.", "Spin–orbit coupling is left out, which can move the gradients at and beside Gd and W. In our tests it moved some heavy elements' by next to nothing, and Bi's in Bi₂Se₃ by over half.", "The gradient at Gd is less sure than the known error says: in our tests on three metals, Gd's was 0.4 to 1.6 times the measured one.", "We haven't compared a gradient at W with measurement, so the known error doesn't cover it.", "The gradients are those of the magnetic state, whose order, uneven filling of the orbitals or slight distortion can give a site a gradient or an asymmetry that the structure's symmetry forbids. Where it makes a site's atoms differ, the largest is given. An NQR line leaves out the hyperfine field of that order, which would split it.", "The remaining notes are on the crystal's structure and ground state.", "The gap in r²SCAN+U may be too narrow, but a U on Mo or W can also open a gap in a crystal that is really a metal.", "The magnetic orders were compared without spin–orbit coupling, which is strong on W, and can change which is lowest.", "r²SCAN+U can choose the wrong magnetic order, or give one to a crystal that really has none.", "With a U, an order of the d orbitals can distort a crystal far more than it really does."], "caution": "Some of these results are doubtful; see the notes after them.", "structure": {"origin_choice": 2, "cell": {"a": 7.36, "c": 10.382}, "sites": [["Gd", "8c", 0, 0, 0], ["W", "8d", 0, 0, 0.5], ["O", "4a", 0, 0.25, 0.125], ["O", "8e", 0, 0.25, 0.4142], ["O", "16f", 0.209, 0.0348, 0.6332]], "relaxed_in": "r²SCAN+U (U = 3 eV on W)", "starting_structure": "a guess, made by putting other elements into another crystal's structure, and relaxing or resizing it with learned potentials"}, "values": {"sites": {"Gd": {"Vzz_1e21_V_per_m2": -20.9, "asymmetry": 0.7, "isotope": "155Gd", "quadrupole_coupling_size_MHz": 640, "highest_NQR_line_MHz": 345}, "W": {"Vzz_1e21_V_per_m2": 23.9, "asymmetry": 0.61}, "O1": {"Vzz_1e21_V_per_m2": 0.039, "asymmetry": 0.0, "Vzz_axis": "along c", "isotope": "17O", "quadrupole_coupling_size_MHz": 0.024, "highest_NQR_line_MHz": 0.007}, "O2": {"Vzz_1e21_V_per_m2": 2.27, "asymmetry": 0.81, "Vzz_axis": "at right angles to c", "isotope": "17O", "quadrupole_coupling_size_MHz": 1.41, "highest_NQR_line_MHz": 0.384}, "O3": {"Vzz_1e21_V_per_m2": -2.32, "asymmetry": 0.82, "Vzz_axis": "at 79° to its shortest bond (to W)", "isotope": "17O", "quadrupole_coupling_size_MHz": 1.44, "highest_NQR_line_MHz": 0.391}}}, "ground_state": {"method": "r²SCAN+U", "program": "dft", "energy_above_hull_meV_per_atom": 39, "magnetic_order": "ferromagnetic", "kind_of_order_is_decided_in_this_method": false}, "notes_on_the_results": {"notes": ["By Löwdin's projections, O1's p orbital along the axis of Vzz holds 1.66 electrons, and the two across it 1.66 each on average; O2's p orbital along the axis of Vzz holds 1.63 electrons, and the two across it 1.70 each on average; O3's p orbital along the axis of Vzz holds 1.71 electrons, and the two across it 1.66 each on average. These counts move charge from anions to cations, so they compare only between sites with like neighbours, and to about 0.03 electron. In our tests an imbalance of under 0.2 electron followed the gradient poorly.", "Where the asymmetry is near 1, Vzz's sign and axis say little.", "The remaining notes are on the crystal's structure and ground state.", "The crystal's relaxation began in space group Fd-3m with 22 atoms in the primitive cell, and didn't keep that symmetry.", "The lowest calculated mixture of competing phases rests on the fitted energy of W, with which that metal's compounds are usually off by 0.1 eV for each of its atoms, and seldom by over 0.3. Alloys and other metal-rich compounds of W are left out in r²SCAN+U, and one of them might lower the mixture.", "The magnetic order is undecided, since the lowest states are too close to rank with confidence.", "The electrons with a U may settle in several states, and this is the lowest that a search found in this cell."]}, "run_times": {"this_property": ["r²SCAN+U single point with electric field gradients (22 atoms, 128 k-points, spin-polarised): 39 s on 16 vCPUs (AMD EPYC).", "r²SCAN+U single point (22 atoms, 128 k-points, spin-polarised): 42 s on 16 vCPUs (AMD EPYC).", "Together these used 22 vCPU-minutes."]}}